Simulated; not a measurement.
{"formula": "Sc5Ir3", "space_group": "C2/m", "property": "orbital make-up of the electronic states", "method": {"name": "r²SCAN, with Löwdin's projections of the states", "program": "our DFT code", "known_error": "In our tests on 61 crystals, our DFT code and VASP agreed within 0.05 eV on a centre and 1 point on a share nine times in ten, but another choice of orbitals often changes a share by 10 to 60% of itself, and typically moves a centre by 0.1 eV, or by 0.3 for an early metal's d and 0.7 for a metal's p."}, "notes": ["Our DFT code projects the states on free atoms' orbitals, made orthogonal by Löwdin's method, and our own script averages over energy, so counts and shares are approximate.", "A shell's centre is the mean energy of the middle 80% of its filled states, over all its element's atoms, and its marks are the means around their 10% and 90% points. Its count includes its share of the bonds, so a formally empty shell has one too.", "Energies are from the Fermi level, and states are counted down to −12 eV, or −17 for Sc 3d. A shell may have gaps between its marks, so its centre is a mean and needn't be a level. Weight in a distant band can pull a mark far out, and the centre too.", "Densities of states are of both spins, and are converged to about 5%, except beside narrow peaks and in dips. Those at the Fermi level are averaged over about 0.1 eV, so beside a steep edge they take in its tail.", "The rest of the states lies in shells that aren't named, such as most elements' outer s, or in no orbital, as between the atoms. Most metals' empty p shells aren't projected on, so their neighbours' counts and shares take in part of that weight.", "The d shell of Sc is wide enough to take in part of the neighbours' states, so its weight in the filled states and at the Fermi level can be too high.", "These states are calculated without spin–orbit coupling, which would split Ir 5d."], "structure": {"cell": {"a": 5.859, "b": 14.576, "c": 7.437, "beta": 103.71}, "sites": [["Sc", "4i", 0.2478, 0, 0.4914], ["Sc", "8j", 0.1592, 0.3168, 0.707], ["Sc", "8j", 0.2033, 0.1067, 0.865], ["Ir", "4g", 0, 0.2504, 0], ["Ir", "4h", 0, 0.1573, 0.5], ["Ir", "4i", 0.4256, 0, 0.1853]], "relaxed_in": "r²SCAN", "starting_structure": "a calculated one from the Alexandria database"}, "values": {"filled_shells": {"Sc 3d": {"electrons_per_atom": 1.8, "centre_eV": -2.39, "lower_mark_eV": -4.1, "upper_mark_eV": -0.3}, "Ir 5d": {"electrons_per_atom": 8.2, "centre_eV": -2.89, "lower_mark_eV": -4.0, "upper_mark_eV": -1.8}}, "states_at_the_fermi_level_per_eV_per_atom": 0.66, "mean_states_per_eV_per_atom_in_ranges_from_the_fermi_level": {"−1.5 to 0 eV": 0.48, "−0.3 to 0 eV": 0.62, "0 to 0.3 eV": 0.68, "0 to 1.5 eV": 0.98}, "shares_at_the_fermi_level_percent": {"Sc 3d": 67, "Ir 5d": 9, "the rest": 23}, "states_at_the_fermi_level_per_eV_per_atom_of_its_element": {"Sc 3d": 0.71, "Ir 5d": 0.17}}, "ground_state": {"method": "r²SCAN", "program": "our DFT code", "energy_above_hull_meV_per_atom": 29, "magnetic_order": "none"}, "notes_on_the_results": {"notes": ["Within 1.5 eV of the Fermi level the density of states, per eV and atom and averaged over about 0.1 eV, is highest (1.17) at +0.55 eV. Within 1.5 eV of the Fermi level it is lowest (0.35) at −0.85 eV.", "The remaining notes are on the crystal's structure and ground state.", "Another structure of this formula, one built by analogy with a form of Y₅Ir₃, in space group P4/ncc, lies 14 meV per atom below the crystal."]}, "run_times": {"this_property": ["Our DFT code, r²SCAN single point with density of states (16 atoms, 245 k-points, 1,521-point k-mesh for the density of states): 2.9 min on 16 vCPUs (Intel Xeon)."]}}